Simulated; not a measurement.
{"formula": "BaCaAg2As2", "space_group": "P-3m1", "property": "spin–orbit splittings at the band edges", "method": {"name": "r²SCAN with spin–orbit coupling", "program": "dft", "known_error": "In our tests on 11 semiconductors with no atom heavier than tellurium, r²SCAN's split-off energies were typically 5% under the measured ones (in Carrier and Wei, arXiv:cond-mat/0403409), while its gaps are usually too narrow, and its spin splittings have had only one test against measurement (Sakano et al., arXiv:1205.3005)."}, "notes": ["The bands, and so the gap, were made self-consistent with spin–orbit coupling, with no atom moved.", "The crystal has an inversion, which with time reversal keeps every level twofold, so no band's spins are split."], "caution": "The crystal's structure or ground state is in some doubt; see the notes after the results.", "values": {"r²SCAN_gap_without_the_coupling_eV": 0.33, "r²SCAN_gap_with_the_coupling_eV": 0.28, "valence_top_at": "Γ", "conduction_bottom_at": "Γ", "valence_spin_splitting_meV": 0, "valence_spin_splitting_coefficient_α_eV_Å": 0, "conduction_spin_splitting_meV": 0, "conduction_spin_splitting_coefficient_α_eV_Å": 0}, "structure": {"cell": {"a": 4.533, "c": 8.227}, "sites": [["Ba", "1a", 0, 0, 0], ["Ca", "1b", 0, 0, 0.5], ["Ag", "2d", "1/3", "2/3", 0.2897], ["As", "2d", "1/3", "2/3", 0.7307]], "relaxed_in": "r²SCAN+rVV10", "starting_structure": "a calculated one from the Alexandria database"}, "ground_state": {"method": "r²SCAN+rVV10", "program": "dft", "energy_above_hull_meV_per_atom": 18, "magnetic_order": "none"}, "notes_on_the_results": {"notes": ["Without the coupling, neither edge is a threefold level that lies clear of the other bands, so no split-off energy is given.", "The remaining notes are on the crystal's structure and ground state.", "In r²SCAN+rVV10, a gap as narrow as this crystal's is often half the real one, or less."]}, "run_times": {"this_property": ["r²SCAN single point, 2 runs (6 atoms): 6 s (75 k-points) and 11 s (320 k-points) on 4 vCPUs (AMD EPYC).", "r²SCAN single point with band energies, 2 runs (6 atoms, 196 k-points): 10 s (bands at 25 k-points) and 22 s (bands at 117 k-points) on 4 vCPUs (AMD EPYC).", "r²SCAN+SOC single point with band energies (6 atoms, 144 k-points, with a search for the band edges over many further k-points): 7 s on 16 vCPUs (AMD EPYC).", "Together these used 5.1 vCPU-minutes."]}}